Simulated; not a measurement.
{"material": "HfO2 with Al on 3.12% of the cation sites and P on 3.12% of the cation sites, stress-free", "series": ["HfO2 with 1 Al on cation sites and 1 X on cation sites, in a cell of 32 formula units, stress-free: the element X changes", "Fluorite oxides with 1 Al on cation sites and 1 P on cation sites, in a cell of 32 formula units, stress-free: the host changes", "HfO2 with 1 X on cation sites and 1 P on cation sites, in a cell of 32 formula units, stress-free: the element X changes", "HfO2 with n Al on cation sites and n P on cation sites, in a cell of 32 formula units, stress-free: the number n changes"], "method": "Plane-wave PAW DFT in our DFT code, with static nuclei, in a neutral periodic cell of 32 formula units, Hf30AlPO64. Structures were searched with the learned potential PET-MAD, which also proposed the steps, and relaxed on r²SCAN+rVV10's forces at the k-point (¼, ¼, ¼). Values in r²SCAN, PBEsol and LDA are each relaxed again in that functional, on its own lattice, and HSE06's are single points on the r²SCAN+rVV10 structures. Energies, gaps and charges are taken on four k-points that include Γ, after a search for lower electronic states, which also tries spin in the main method, and in the others if the gap is narrow. A gap is between the last filled and the first empty level there, a defect's included. The smooth cutoff is centred at 570 eV, or 510 eV in HSE06. The cell's edges are free and its angles held, but for the monoclinic phase's own. The polar phase's long axis is a, its polar and spacer layers alternate along b, and its polar axis is c. Space groups are those of the pure oxides. Each phase was tested for a plateau by relaxing its atoms further, towards 0.001 eV/Å, and then its cell if they moved, and any fall of over 0.5 meV per formula unit was kept. The cations are in one fixed quasi-random arrangement. Coordinations are Hoppe's effective ones, with their weighted bond lengths. The search for the tetragonal phase leans against forms in which Hf and Zr lose their eighth bond, and of two searches for a sevenfold phase, one that keeps it whole is preferred to one that half collapses. Two cells' levels are lined up by the mean electrostatic potential at their O atoms. There is no vibrational, surface or interface energy.", "known_errors": ["The checks against measurements give mean differences, for r²SCAN+rVV10 unless another method is named. Our marks were set beforehand. A value's is in brackets, and changes between compositions or stresses have to be within 50% of their size, with 80% going the right way.", "The polar phase's lattice constants, against measured ones of HfO2 with Ce, Y or Zr and of ZrO2: 0.6% off on 16 values (mark 1%). This met our marks.", "The HSE06 gap, against a film of Hf0.5Zr0.5O2: 6% too high on 1 value (mark 10%). This met our marks.", "The tetragonal phase's energy over the monoclinic's at 0 K, against the heats of that change in hot HfO2 and ZrO2: 28% too high on 2 values (mark 30%); the change is 98% off. This missed our marks.", "Whether the dopants with which one lab found a high remanent polarisation (Y, La, Sr, Ba, Nd, Sm and Er) favour polar over monoclinic HfO2, at 6.25%, more than those with a low one (Al, Ga, In, Mg, Co and Ni): 42 of 42 pairs go the right way. This met our marks. The order within either group wasn't tested.", "Which way HfO2's phases move with more Y, Sr, Ba, Mg or Ce, against experiment: 5 of 6 go the right way. This met our marks. The wrong one is Mg's.", "Other dopants weren't checked, nor the effects of vacancies or strain.", "VASP's r²SCAN+rVV10 differs by 6% on 23 energies (of 36 meV per formula unit on average).", "In undoped crystals, on 33 energies (of 47 meV per formula unit on average), the differences from the RPA are 6% for r²SCAN+rVV10, 33% for r²SCAN, 13% for PBEsol, 35% for LDA and 50% for HSE06.", "A doped cell's stress-free phases are searched twice, the second time harder. So a lower form may remain.", "Another quasi-random arrangement of the dopants changed 84 energies between phases by 24% on average, and 28 meV per formula unit at most."], "doubts": ["Some of these results are doubtful; see the notes after them."], "energy_over_the_polar_phase_meV_per_formula_unit": {"monoclinic (P2₁/c)": {"r²SCAN+rVV10": -44.8, "r²SCAN": -60.9, "PBEsol": -59.6, "LDA": -49.6, "HSE06": -71.0, "methods_agree_on_the_sign": "yes"}, "antipolar orthorhombic (Pbca)": {"r²SCAN+rVV10": -4.3, "r²SCAN": 0.4, "PBEsol": -3.1, "LDA": -5.3, "HSE06": 2.5, "methods_agree_on_the_sign": "no"}, "tetragonal (P4₂/nmc)": {"r²SCAN+rVV10": -21.7, "r²SCAN": -18.5, "PBEsol": -19.0, "LDA": -26.0, "HSE06": -21.7, "methods_agree_on_the_sign": "yes"}, "non-polar orthorhombic (Pbcn)": {"r²SCAN+rVV10": 38.8, "r²SCAN": 7.4, "PBEsol": 32.5, "HSE06": -9.8, "methods_agree_on_the_sign": "no among these, but there is no value in LDA"}}, "lowest_of_these": {"r²SCAN+rVV10": "monoclinic", "r²SCAN": "monoclinic", "PBEsol": "monoclinic", "LDA": "monoclinic", "HSE06": "monoclinic"}, "r²SCAN+rVV10_over_the_polar_phase_in_two_other_quasi_random_arrangements_searched_once_meV_per_formula_unit": [{"monoclinic": -42.1, "antipolar": 14.2, "tetragonal": -15.0, "Pbcn": 44.5}, {"monoclinic": -36.9, "antipolar": 14.7, "tetragonal": -13.7, "Pbcn": 52.9}], "changes": {"from": "HfO2, stress-free", "the monoclinic (P2₁/c) phase's energy over the polar phase's, in meV per formula unit": {"r²SCAN+rVV10": -0.6, "r²SCAN": 0.8, "PBEsol": 1.2, "LDA": 0.0, "HSE06": -1.7, "methods_agree_on_the_sign": "too close to tell"}, "the antipolar orthorhombic (Pbca) phase's energy over the polar phase's, in meV per formula unit": {"r²SCAN+rVV10": 15.5, "r²SCAN": 16.4, "PBEsol": 13.6, "LDA": 13.3, "HSE06": 15.9, "methods_agree_on_the_sign": "yes"}, "the tetragonal (P4₂/nmc) phase's energy over the polar phase's, in meV per formula unit": {"r²SCAN+rVV10": -103.0, "r²SCAN": -101.2, "PBEsol": -94.3, "LDA": -94.3, "HSE06": -98.9, "methods_agree_on_the_sign": "yes"}, "the non-polar orthorhombic (Pbcn) phase's energy over the polar phase's, in meV per formula unit": {"r²SCAN+rVV10": -27.1, "r²SCAN": -13.0, "PBEsol": -30.1, "HSE06": -5.7, "methods_agree_on_the_sign": "yes among these, but there is no value in LDA"}, "the polar phase's gap, in eV": {"r²SCAN+rVV10": -0.19, "r²SCAN": -0.15, "PBEsol": -0.18, "LDA": -0.23, "HSE06": -0.19, "methods_agree_on_the_sign": "yes"}, "the polar phase's last filled and first empty levels, in eV": {"HSE06": [0.14, -0.05]}}, "phases": {"polar orthorhombic (Pca2₁)": {"search": "PET-MAD relaxed 51 starts, of which 50 kept this phase, and r²SCAN+rVV10 refined 3.", "r²SCAN+rVV10": {"a_b_c_A": [5.244, 5.01, 5.041], "volume_per_cation_site_A3": 33.11, "by_element": {"Al": {"coordination": 5.0, "bond_A": 1.937, "bader_charge_e": 2.59}, "Hf": {"coordination": 6.5, "bond_A": 2.121, "bader_charge_e": 2.73}, "P": {"coordination": 4.0, "bond_A": 1.57, "bader_charge_e": 3.83}, "O": {"coordination": 3.1, "bond_A": 2.078, "bader_charge_e": -1.38}}, "mean_anion_shifts_from_fluorite_A": {"tetragonal_along_a": 0.371, "polar_along_c": 0.242, "antipolar_along_c": 0.287}, "rms_shift_from_the_pure_phase_A": 0.19}, "r²SCAN": {"a_b_c_A": [5.265, 5.023, 5.056]}, "PBEsol": {"a_b_c_A": [5.24, 5.01, 5.04]}, "LDA": {"a_b_c_A": [5.188, 4.968, 4.995]}, "gap_eV": {"r²SCAN+rVV10": 4.79, "r²SCAN": 4.83, "PBEsol": 4.2, "LDA": 4.14, "HSE06": 5.95}}, "monoclinic (P2₁/c)": {"search": "PET-MAD relaxed 59 starts, of which 59 kept this phase, and r²SCAN+rVV10 refined 3.", "r²SCAN+rVV10": {"a_b_c_A": [5.308, 5.106, 5.111], "angles_deg": [90.0, 90.0, 98.7], "volume_per_cation_site_A3": 34.23, "by_element": {"Al": {"coordination": 5.7, "bond_A": 1.953, "bader_charge_e": 2.6}, "Hf": {"coordination": 6.5, "bond_A": 2.117, "bader_charge_e": 2.72}, "P": {"coordination": 4.0, "bond_A": 1.559, "bader_charge_e": 3.85}, "O": {"coordination": 3.2, "bond_A": 2.077, "bader_charge_e": -1.38}}}, "r²SCAN": {"a_b_c_A": [5.328, 5.124, 5.117], "angles_deg": [90.0, 90.0, 98.8]}, "PBEsol": {"a_b_c_A": [5.304, 5.106, 5.116], "angles_deg": [90.0, 90.0, 99.0]}, "LDA": {"a_b_c_A": [5.25, 5.059, 5.079], "angles_deg": [90.0, 90.0, 99.0]}, "gap_eV": {"r²SCAN+rVV10": 4.62, "r²SCAN": 4.67, "PBEsol": 4.02, "LDA": 3.94, "HSE06": 5.75}, "last_filled_and_first_empty_levels'_shifts_from_the_polar_phase_eV": {"HSE06": [0.01, -0.19]}}, "antipolar orthorhombic (Pbca)": {"search": "PET-MAD relaxed 51 starts, of which 51 kept this phase, and r²SCAN+rVV10 refined 2.", "r²SCAN+rVV10": {"a_b_c_A": [5.212, 4.986, 5.051], "volume_per_cation_site_A3": 32.82, "by_element": {"Al": {"coordination": 5.6, "bond_A": 1.971, "bader_charge_e": 2.6}, "Hf": {"coordination": 6.7, "bond_A": 2.127, "bader_charge_e": 2.73}, "P": {"coordination": 3.9, "bond_A": 1.56, "bader_charge_e": 3.83}, "O": {"coordination": 3.2, "bond_A": 2.084, "bader_charge_e": -1.38}}}, "r²SCAN": {"a_b_c_A": [5.224, 5.002, 5.066]}, "PBEsol": {"a_b_c_A": [5.212, 4.987, 5.05]}, "LDA": {"a_b_c_A": [5.168, 4.943, 5.005]}, "gap_eV": {"r²SCAN+rVV10": 4.61, "r²SCAN": 4.64, "PBEsol": 4.04, "LDA": 3.99, "HSE06": 5.77}, "last_filled_and_first_empty_levels'_shifts_from_the_polar_phase_eV": {"HSE06": [-0.01, -0.19]}}, "tetragonal (P4₂/nmc)": {"search": "PET-MAD relaxed 83 starts, of which 83 kept this phase, and r²SCAN+rVV10 refined 3.", "r²SCAN+rVV10": {"a_b_c_A": [5.176, 5.04, 5.041], "volume_per_cation_site_A3": 32.88, "by_element": {"Al": {"coordination": 4.8, "bond_A": 1.887, "bader_charge_e": 2.59}, "Hf": {"coordination": 6.5, "bond_A": 2.124, "bader_charge_e": 2.74}, "P": {"coordination": 4.0, "bond_A": 1.56, "bader_charge_e": 3.88}, "O": {"coordination": 3.1, "bond_A": 2.078, "bader_charge_e": -1.38}}, "rms_shift_from_the_pure_phase_A": 0.29, "share_of_Hf_and_Zr_with_eight_bonds_of_those_that_vacancies_allow": 0.6}, "r²SCAN": {"a_b_c_A": [5.197, 5.052, 5.052]}, "PBEsol": {"a_b_c_A": [5.169, 5.041, 5.041]}, "LDA": {"a_b_c_A": [5.113, 4.999, 5.0]}, "gap_eV": {"r²SCAN+rVV10": 4.91, "r²SCAN": 4.94, "PBEsol": 4.34, "LDA": 4.31, "HSE06": 6.09}, "last_filled_and_first_empty_levels'_shifts_from_the_polar_phase_eV": {"HSE06": [-0.12, 0.02]}}, "non-polar orthorhombic (Pbcn)": {"search": "PET-MAD relaxed 59 starts, of which 59 kept this phase, and r²SCAN+rVV10 refined 4.", "r²SCAN+rVV10": {"a_b_c_A": [5.638, 4.876, 5.146], "volume_per_cation_site_A3": 35.37, "by_element": {"Al": {"coordination": 5.9, "bond_A": 1.941, "bader_charge_e": 2.61}, "Hf": {"coordination": 5.8, "bond_A": 2.077, "bader_charge_e": 2.74}, "P": {"coordination": 5.7, "bond_A": 1.745, "bader_charge_e": 3.69}, "O": {"coordination": 2.8, "bond_A": 2.046, "bader_charge_e": -1.38}}}, "r²SCAN": {"a_b_c_A": [5.681, 4.872, 5.169]}, "PBEsol": {"a_b_c_A": [5.647, 4.876, 5.146]}, "gap_eV": {"r²SCAN+rVV10": 4.83, "r²SCAN": 4.72, "PBEsol": 4.17, "HSE06": 5.98}, "last_filled_and_first_empty_levels'_shifts_from_the_polar_phase_eV": {"HSE06": [-0.34, -0.31]}}}, "r²SCAN+rVV10_structure_of_the_polar_phase": {"cell_A": [[10.488, 0.0, 0.0], [0.0, 10.02, 0.0], [0.0, 0.0, 10.082]], "fractional_positions": {"Al": "0.0253 0.9968 0.0109", "Hf": "0.0175 0.0105 0.4992; 0.9847 0.2378 0.2471; 0.9850 0.2413 0.7568; 0.0224 0.5250 0.0032; 0.0041 0.5141 0.5046; 0.9860 0.7483 0.2475; 0.9834 0.7521 0.7551; 0.2323 0.0140 0.2462; 0.2308 0.0000 0.7581; 0.2596 0.2436 0.9951; 0.2704 0.2281 0.5077; 0.2313 0.5092 0.7445; 0.2663 0.7420 0.9979; 0.2527 0.7361 0.4875; 0.5099 0.0116 0.9971; 0.5138 0.0015 0.4933; 0.4929 0.2452 0.2530; 0.4819 0.2423 0.7502; 0.5186 0.5141 0.9915; 0.5238 0.4979 0.5049; 0.4850 0.7461 0.2378; 0.4784 0.7411 0.7376; 0.7380 0.0117 0.2410; 0.7303 0.0141 0.7493; 0.7709 0.2476 0.9990; 0.7707 0.2416 0.4990; 0.7336 0.5129 0.2467; 0.7386 0.5138 0.7520; 0.7681 0.7526 0.9979; 0.7633 0.7499 0.5018", "P": "0.2304 0.4571 0.2864", "O": "0.1407 0.1657 0.1356; 0.1188 0.1497 0.3818; 0.1376 0.1432 0.6351; 0.1025 0.1366 0.8890; 0.0997 0.4403 0.2082; 0.1890 0.4058 0.4276; 0.0678 0.4081 0.6746; 0.1827 0.4147 0.9306; 0.1211 0.6753 0.1140; 0.0929 0.6528 0.3876; 0.1328 0.6443 0.6253; 0.1174 0.6462 0.8693; 0.0637 0.9266 0.1798; 0.1808 0.9107 0.4220; 0.0669 0.9105 0.6740; 0.1763 0.9119 0.9348; 0.3865 0.1251 0.1238; 0.3688 0.1011 0.3743; 0.3861 0.1014 0.6253; 0.3568 0.1132 0.8733; 0.3151 0.3590 0.2066; 0.4353 0.3344 0.4360; 0.3174 0.3403 0.6786; 0.4298 0.3448 0.9314; 0.4011 0.6286 0.1008; 0.3115 0.5823 0.3258; 0.3796 0.6032 0.5995; 0.3670 0.6074 0.8586; 0.3214 0.8550 0.1679; 0.4255 0.8273 0.4208; 0.3108 0.8377 0.6688; 0.4262 0.8533 0.9082; 0.6399 0.1489 0.1235; 0.6183 0.1418 0.3726; 0.6330 0.1465 0.6215; 0.6048 0.1450 0.8745; 0.5689 0.4103 0.1725; 0.6839 0.4037 0.4229; 0.5698 0.4118 0.6845; 0.6875 0.4149 0.9266; 0.6418 0.6483 0.1212; 0.5963 0.6331 0.3681; 0.6352 0.6418 0.6203; 0.6162 0.6527 0.8688; 0.5679 0.9131 0.1714; 0.6766 0.9063 0.4162; 0.5676 0.9058 0.6672; 0.6788 0.9160 0.9274; 0.8957 0.1044 0.1079; 0.8696 0.1102 0.3645; 0.8862 0.1088 0.6191; 0.8474 0.1297 0.8592; 0.8304 0.3459 0.1778; 0.9359 0.3439 0.4237; 0.8206 0.3494 0.6714; 0.9383 0.3525 0.9327; 0.8858 0.6051 0.1300; 0.8520 0.6121 0.3793; 0.8843 0.6143 0.6295; 0.8693 0.6162 0.8791; 0.8170 0.8424 0.1771; 0.9259 0.8507 0.4292; 0.8150 0.8456 0.6799; 0.9332 0.8614 0.9296"}}, "notes_on_the_results": {"doubts": ["Of two searches for the stress-free polar phase, before any neutral vacancy was added, the less distorted cell was kept, which lay 8% of the way to another phase or variant. The other, at 29%, was 9 meV per formula unit lower in r²SCAN+rVV10.", "The cell that is listed as tetragonal is so only on average. It has distorted with the cell's own period, and only 60% of the Hf and Zr that could have eight bonds keep them. An undistorted tetragonal phase would lie higher.", "In LDA, the Pbcn phase relaxed to a structure nearer to the polar phase. It ended 0.18 Å rms from the pure polar phase, with 0 atoms over 0.7 Å from its sites, and 15% of the way to the Pbcn phase."]}, "run_times": ["one phase's search with PET-MAD, and its r²SCAN+rVV10 relaxations in our DFT code, 20 runs (96 atoms): 157 to 664 s each on 8 vCPUs (AMD EPYC, AMD EPYC 9755, Intel Xeon).", "tighter r²SCAN+rVV10 relaxations of the phases in our DFT code, 15 runs (96 atoms): 72 to 140 s each on 8 vCPUs (AMD EPYC 9755).", "r²SCAN+rVV10 single points in our DFT code, with a search for lower electronic states and Bader charges (96 atoms): 2,769 s on 8 vCPUs (AMD EPYC 9755).", "the phases, bands and saddle relaxed again in r²SCAN, in our DFT code, with steps from PET-MAD (96 atoms): 3,740 s on 8 vCPUs (AMD EPYC 9755).", "tighter r²SCAN relaxations of the phases in our DFT code (96 atoms): 331 s on 8 vCPUs (AMD EPYC 9755).", "r²SCAN single points in our DFT code, with a search for lower electronic states (96 atoms): 1,298 s on 8 vCPUs (AMD EPYC 9755).", "the phases, bands and saddle relaxed again in PBEsol, in our DFT code, with steps from PET-MAD (96 atoms): 2,161 s on 8 vCPUs (AMD EPYC 9755).", "tighter PBEsol relaxations of the phases in our DFT code (96 atoms): 378 s on 8 vCPUs (AMD EPYC 9755).", "PBEsol single points in our DFT code, with a search for lower electronic states (96 atoms): 225 s on 8 vCPUs (AMD EPYC 9755).", "the phases, bands and saddle relaxed again in LDA, in our DFT code, with steps from PET-MAD (96 atoms): 2,850 s on 8 vCPUs (AMD EPYC 9755).", "tighter LDA relaxations of the phases in our DFT code (96 atoms): 260 s on 8 vCPUs (AMD EPYC 9755).", "LDA single points in our DFT code, with a search for lower electronic states (96 atoms): 195 s on 8 vCPUs (AMD EPYC 9755).", "HSE06 single points in our DFT code, with a search for lower electronic states, 2 runs (96 atoms): 82 to 87 s each on one H100.", "r²SCAN+rVV10 single points in our DFT code, with a search for lower electronic states, 3 runs (96 atoms): 284 to 422 s each on 8 vCPUs (AMD EPYC 9755)."]}